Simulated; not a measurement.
{"material": "amorphous Ga₀.₅Zr₀.₅O₁.₅N₀.₁₇ on GaN", "family": "amorphous insulators on GaN and silicon carbide", "design": {"channel": "GaN", "host": "Zr", "guest": "Ga", "share": 0.5, "nitrogen": 0.1}, "what": "one periodic stack of amorphous Ga₀.₅Zr₀.₅O₁.₅N₀.₁₇ and GaN(0001), with two interfaces", "formula": "Ga142Zr22H18N128O74", "method": "Quenched from the melt with the learned potential PET-MAD, and partly relaxed in r²SCAN with the channel's inner planes held. The barriers use this stack's line-up, HSE06 edges for the channel, and dielectric-dependent PBE0 edges for the vibrating glass. The channel is two mirrored halves, whose backs are capped with hydrogen and face each other across a gap.", "check_against_measurements": {"summary": "Barriers for holes were compared with 18 photoemission values from three groups, mostly of simple oxides on GaN. A change of insulator within one group's values was 0.63 eV off, against 1.03 eV for predicting no change, but among the metal oxides alone it was hardly better than predicting no change. Barriers for electrons failed the same check (1.6 eV off, no better than no change), and oxynitrides, the interface's own dipole and the other properties are unchecked.", "properties": {"barrier for holes": {"bar": "missed, with an error in a change of 0.63 eV, where 0.5 was allowed and predicting no change gives 1.03", "least_change_taken_as_resolved": "0.65 eV"}}, "failed": {"barrier for electrons": "an error in a change of 1.63 eV, against a bar of 0.50 and 1.60 for predicting no change"}}, "known_limit": "Against 12 measured cases on GaN and SiC, ten of this method's conduction edges were within about 0.8 eV, as often high as low. MgO's was about 3 eV too low, and that of an oxide of Al and Ti 1.5 eV too high. So a change in the barrier for electrons between insulators was no better than predicting none.", "caveats": ["By our own rule, a cell is partly crystallised if its cations' strongest Bragg peak is over half a perfect crystal's. Glassy ones have 0.15 to 0.4 of it, and some lie between.", "The hybrid's gaps of these glasses can miss those of real films by about 2 eV either way. Silica's is 9.9 eV against a measured 8.9 (Afanas'ev and Stesmans, 2000), and MgO's barriers on GaN are 2.3 eV for holes and 0.1 for electrons, against a measured 1.2 and 2.8 (Supardan and colleagues, 2019)."], "against_photoemission": "This very pair wasn't compared. In the check's Ga₂O₃ on GaN, the insulator's conduction edge over the channel's valence edge is 0.38 eV below one group's measured value, and the barrier for holes is within 0.1 eV of one group's measured value. In the check's ZrO₂ on GaN, the insulator's conduction edge over the channel's valence edge is 0.32 eV below one group's measured value, and the barrier for holes is 0.75 eV above one group's measured value. Nitrogen moves the valence edge, and this design may miss by another amount.", "quench_ps": 13.8, "partly_crystallised": false, "strongest_bragg_peak_of_the_cations": 0.207, "barriers_ev": {"electrons": 1.4, "holes": 0.585}, "r2scan_gap_at_one_k_point_ev": 1.648, "largest_force_left_ev_angstrom": 0.077, "structure_from_learned_potential": {"lattice_angstrom": [[9.567, 5.524, 0.0], [-9.567, 5.524, 0.0], [0.0, 0.0, 46.596]], "sites_fractional": [["Ga", 0.0019, 0.4984, 0.6021], ["Ga", 0.1629, 0.833, 0.6018], ["Ga", 0.0012, 0.0014, 0.6031], ["Ga", 0.1684, 0.3351, 0.6015], ["Ga", 0.3318, 0.6669, 0.6003], ["Ga", 0.3328, 0.1676, 0.6067], ["Ga", 0.4977, 0.4965, 0.601], ["Ga", 0.6681, 0.8369, 0.6002], ["Ga", 0.5009, 0.0014, 0.6019], ["Ga", 0.6652, 0.3307, 0.6011], ["Ga", 0.8347, 0.669, 0.6024], ["Ga", 0.8389, 0.1712, 0.6007], ["N", 0.1649, 0.6669, 0.5882], ["N", 0.3326, 0.001, 0.59], ["N", 0.1697, 0.1678, 0.5893], ["N", 0.3331, 0.5013, 0.5874], ["N", 0.4991, 0.8349, 0.5877], ["N", 0.4985, 0.3305, 0.5885], ["N", 0.6669, 0.6672, 0.5889], ["N", 0.8352, 0.0022, 0.588], ["N", 0.6687, 0.1664, 0.5878], ["N", 0.8339, 0.5001, 0.5892], ["N", 0.9985, 0.8336, 0.5878], ["N", 0.0029, 0.3353, 0.5875], ["Ga", 0.1662, 0.6668, 0.5463], ["Ga", 0.3332, 0.001, 0.5473], ["Ga", 0.1677, 0.1666, 0.5473], ["Ga", 0.333, 0.4998, 0.5459], ["Ga", 0.4998, 0.8339, 0.546], ["Ga", 0.4989, 0.3319, 0.5467], ["Ga", 0.6669, 0.6665, 0.5465], ["Ga", 0.8344, 0.0005, 0.5463], ["Ga", 0.6669, 0.1665, 0.5461], ["Ga", 0.8335, 0.5001, 0.5468], ["Ga", 0.9997, 0.8335, 0.5464], ["Ga", 0.0007, 0.3337, 0.546], ["N", 0.0, 0.5, 0.5327], ["N", 0.1667, 0.8333, 0.5327], ["N", 0.0, 0.0, 0.5327], ["N", 0.1667, 0.3333, 0.5327], ["N", 0.3333, 0.6667, 0.5327], ["N", 0.3333, 0.1667, 0.5327], ["N", 0.5, 0.5, 0.5327], ["N", 0.6667, 0.8333, 0.5327], ["N", 0.5, 0.0, 0.5327], ["N", 0.6667, 0.3333, 0.5327], ["N", 0.8333, 0.6667, 0.5327], ["N", 0.8333, 0.1667, 0.5327], ["Ga", 0.0, 0.5, 0.4907], ["Ga", 0.1667, 0.8333, 0.4907], ["Ga", 0.0, 0.0, 0.4907], ["Ga", 0.1667, 0.3333, 0.4907], ["Ga", 0.3333, 0.6667, 0.4907], ["Ga", 0.3333, 0.1667, 0.4907], ["Ga", 0.5, 0.5, 0.4907], ["Ga", 0.6667, 0.8333, 0.4907], ["Ga", 0.5, 0.0, 0.4907], ["Ga", 0.6667, 0.3333, 0.4907], ["Ga", 0.8333, 0.6667, 0.4907], ["Ga", 0.8333, 0.1667, 0.4907], ["N", 0.1667, 0.6667, 0.4769], ["N", 0.3333, 1.0, 0.4769], ["N", 0.1667, 0.1667, 0.4769], ["N", 0.3333, 0.5, 0.4769], ["N", 0.5, 0.8333, 0.4769], ["N", 0.5, 0.3333, 0.4769], ["N", 0.6667, 0.6667, 0.4769], ["N", 0.8333, 1.0, 0.4769], ["N", 0.6667, 0.1667, 0.4769], ["N", 0.8333, 0.5, 0.4769], ["N", 0.0, 0.8333, 0.4769], ["N", 1.0, 0.3333, 0.4769], ["Ga", 0.1667, 0.6667, 0.4349], ["Ga", 0.3333, 1.0, 0.4349], ["Ga", 0.1667, 0.1667, 0.4349], ["Ga", 0.3333, 0.5, 0.4349], ["Ga", 0.5, 0.8333, 0.4349], ["Ga", 0.5, 0.3333, 0.4349], ["Ga", 0.6667, 0.6667, 0.4349], ["Ga", 0.8333, 1.0, 0.4349], ["Ga", 0.6667, 0.1667, 0.4349], ["Ga", 0.8333, 0.5, 0.4349], ["Ga", 0.0, 0.8333, 0.4349], ["Ga", 1.0, 0.3333, 0.4349], ["N", 0.0, 0.5, 0.4212], ["N", 0.1667, 0.8333, 0.4212], ["N", 0.0, 0.0, 0.4212], ["N", 0.1667, 0.3333, 0.4212], ["N", 0.3333, 0.6667, 0.4212], ["N", 0.3333, 0.1667, 0.4212], ["N", 0.5, 0.5, 0.4212], ["N", 0.6667, 0.8333, 0.4212], ["N", 0.5, 0.0, 0.4212], ["N", 0.6667, 0.3333, 0.4212], ["N", 0.8333, 0.6667, 0.4212], ["N", 0.8333, 0.1667, 0.4212], ["Ga", 0.0, 0.5, 0.3792], ["Ga", 0.1667, 0.8333, 0.3792], ["Ga", 0.0, 0.0, 0.3792], ["Ga", 0.1667, 0.3333, 0.3792], ["Ga", 0.3333, 0.6667, 0.3792], ["Ga", 0.3333, 0.1667, 0.3792], ["Ga", 0.5, 0.5, 0.3792], ["Ga", 0.6667, 0.8333, 0.3792], ["Ga", 0.5, 0.0, 0.3792], ["Ga", 0.6667, 0.3333, 0.3792], ["Ga", 0.8333, 0.6667, 0.3792], ["Ga", 0.8333, 0.1667, 0.3792], ["N", 0.1667, 0.6667, 0.3655], ["N", 0.3333, 1.0, 0.3655], ["N", 0.1667, 0.1667, 0.3655], ["N", 0.3333, 0.5, 0.3655], ["N", 0.5, 0.8333, 0.3655], ["N", 0.5, 0.3333, 0.3655], ["N", 0.6667, 0.6667, 0.3655], ["N", 0.8333, 1.0, 0.3655], ["N", 0.6667, 0.1667, 0.3655], ["N", 0.8333, 0.5, 0.3655], ["N", 0.0, 0.8333, 0.3655], ["N", 1.0, 0.3333, 0.3655], ["H", 0.3333, 1.0, 0.3436], ["H", 0.1667, 0.1667, 0.3436], ["H", 0.3333, 0.5, 0.3436], ["H", 0.5, 0.8333, 0.3436], ["H", 0.6667, 0.6667, 0.3436], ["H", 0.6667, 0.1667, 0.3436], ["H", 0.8333, 0.5, 0.3436], ["H", 0.0, 0.8333, 0.3436], ["H", 1.0, 0.3333, 0.3436], ["Ga", 0.0023, 0.4983, 0.0075], ["Ga", 0.1661, 0.8318, 0.0003], ["Ga", 0.0004, 0.997, 0.0002], ["Ga", 0.1763, 0.3333, 0.9983], ["Ga", 0.3344, 0.6622, 0.9988], ["Ga", 0.3364, 0.163, 0.002], ["Ga", 0.5021, 0.4953, 0.9961], ["Ga", 0.6654, 0.8299, 0.0018], ["Ga", 0.5059, 0.9994, 0.0012], ["Ga", 0.6706, 0.334, 0.997], ["Ga", 0.8344, 0.6667, 0.0018], ["Ga", 0.8358, 0.1649, 0.9999], ["N", 0.1682, 0.6658, 0.0141], ["N", 0.337, 0.9958, 0.0142], ["N", 0.1664, 0.1634, 0.0138], ["N", 0.3381, 0.4975, 0.0132], ["N", 0.4988, 0.8296, 0.0144], ["N", 0.5061, 0.3322, 0.013], ["N", 0.6638, 0.661, 0.0137], ["N", 0.8341, 0.9991, 0.0139], ["N", 0.6724, 0.171, 0.0133], ["N", 0.8343, 0.4982, 0.0136], ["N", 0.9994, 0.8327, 0.0148], ["N", 0.0056, 0.3316, 0.0132], ["Ga", 0.1692, 0.6686, 0.0564], ["Ga", 0.3341, 0.9996, 0.0559], ["Ga", 0.1663, 0.1663, 0.0556], ["Ga", 0.3348, 0.4997, 0.0549], ["Ga", 0.4996, 0.8326, 0.0559], ["Ga", 0.5015, 0.3344, 0.055], ["Ga", 0.6647, 0.6649, 0.0555], ["Ga", 0.8335, 0.9996, 0.0558], ["Ga", 0.6674, 0.168, 0.0554], ["Ga", 0.8313, 0.4993, 0.0564], ["Ga", 0.0, 0.8338, 0.0562], ["Ga", 0.0012, 0.3312, 0.0562], ["N", 0.0, 0.5, 0.0695], ["N", 0.1667, 0.8333, 0.0695], ["N", 0.0, 0.0, 0.0695], ["N", 0.1667, 0.3333, 0.0695], ["N", 0.3333, 0.6667, 0.0695], ["N", 0.3333, 0.1667, 0.0695], ["N", 0.5, 0.5, 0.0695], ["N", 0.6667, 0.8333, 0.0695], ["N", 0.5, 0.0, 0.0695], ["N", 0.6667, 0.3333, 0.0695], ["N", 0.8333, 0.6667, 0.0695], ["N", 0.8333, 0.1667, 0.0695], ["Ga", 0.0, 0.5, 0.1115], ["Ga", 0.1667, 0.8333, 0.1115], ["Ga", 0.0, 0.0, 0.1115], ["Ga", 0.1667, 0.3333, 0.1115], ["Ga", 0.3333, 0.6667, 0.1115], ["Ga", 0.3333, 0.1667, 0.1115], ["Ga", 0.5, 0.5, 0.1115], ["Ga", 0.6667, 0.8333, 0.1115], ["Ga", 0.5, 0.0, 0.1115], ["Ga", 0.6667, 0.3333, 0.1115], ["Ga", 0.8333, 0.6667, 0.1115], ["Ga", 0.8333, 0.1667, 0.1115], ["N", 0.1667, 0.6667, 0.1252], ["N", 0.3333, 1.0, 0.1252], ["N", 0.1667, 0.1667, 0.1252], ["N", 0.3333, 0.5, 0.1252], ["N", 0.5, 0.8333, 0.1252], ["N", 0.5, 0.3333, 0.1252], ["N", 0.6667, 0.6667, 0.1252], ["N", 0.8333, 1.0, 0.1252], ["N", 0.6667, 0.1667, 0.1252], ["N", 0.8333, 0.5, 0.1252], ["N", 0.0, 0.8333, 0.1252], ["N", 1.0, 0.3333, 0.1252], ["Ga", 0.1667, 0.6667, 0.1672], ["Ga", 0.3333, 1.0, 0.1672], ["Ga", 0.1667, 0.1667, 0.1672], ["Ga", 0.3333, 0.5, 0.1672], ["Ga", 0.5, 0.8333, 0.1672], ["Ga", 0.5, 0.3333, 0.1672], ["Ga", 0.6667, 0.6667, 0.1672], ["Ga", 0.8333, 1.0, 0.1672], ["Ga", 0.6667, 0.1667, 0.1672], ["Ga", 0.8333, 0.5, 0.1672], ["Ga", 0.0, 0.8333, 0.1672], ["Ga", 1.0, 0.3333, 0.1672], ["N", 0.0, 0.5, 0.181], ["N", 0.1667, 0.8333, 0.181], ["N", 0.0, 0.0, 0.181], ["N", 0.1667, 0.3333, 0.181], ["N", 0.3333, 0.6667, 0.181], ["N", 0.3333, 0.1667, 0.181], ["N", 0.5, 0.5, 0.181], ["N", 0.6667, 0.8333, 0.181], ["N", 0.5, 0.0, 0.181], ["N", 0.6667, 0.3333, 0.181], ["N", 0.8333, 0.6667, 0.181], ["N", 0.8333, 0.1667, 0.181], ["Ga", 0.0, 0.5, 0.223], ["Ga", 0.1667, 0.8333, 0.223], ["Ga", 0.0, 0.0, 0.223], ["Ga", 0.1667, 0.3333, 0.223], ["Ga", 0.3333, 0.6667, 0.223], ["Ga", 0.3333, 0.1667, 0.223], ["Ga", 0.5, 0.5, 0.223], ["Ga", 0.6667, 0.8333, 0.223], ["Ga", 0.5, 0.0, 0.223], ["Ga", 0.6667, 0.3333, 0.223], ["Ga", 0.8333, 0.6667, 0.223], ["Ga", 0.8333, 0.1667, 0.223], ["N", 0.1667, 0.6667, 0.2367], ["N", 0.3333, 1.0, 0.2367], ["N", 0.1667, 0.1667, 0.2367], ["N", 0.3333, 0.5, 0.2367], ["N", 0.5, 0.8333, 0.2367], ["N", 0.5, 0.3333, 0.2367], ["N", 0.6667, 0.6667, 0.2367], ["N", 0.8333, 1.0, 0.2367], ["N", 0.6667, 0.1667, 0.2367], ["N", 0.8333, 0.5, 0.2367], ["N", 0.0, 0.8333, 0.2367], ["N", 1.0, 0.3333, 0.2367], ["H", 0.3333, 1.0, 0.2586], ["H", 0.1667, 0.1667, 0.2586], ["H", 0.3333, 0.5, 0.2586], ["H", 0.5, 0.8333, 0.2586], ["H", 0.6667, 0.6667, 0.2586], ["H", 0.6667, 0.1667, 0.2586], ["H", 0.8333, 0.5, 0.2586], ["H", 0.0, 0.8333, 0.2586], ["H", 1.0, 0.3333, 0.2586], ["Zr", 0.4974, 0.6635, 0.6607], ["O", 0.2169, 0.3509, 0.7457], ["O", 0.7908, 0.7318, 0.9123], ["O", 0.9111, 0.1646, 0.7986], ["Zr", 0.6295, 0.8499, 0.7198], ["O", 0.5318, 0.1426, 0.6987], ["O", 0.5332, 0.8704, 0.8523], ["O", 0.7112, 0.3431, 0.9566], ["O", 0.0986, 0.9385, 0.8998], ["O", 0.1423, 0.8451, 0.9628], ["Zr", 0.2318, 0.9908, 0.934], ["Ga", 0.9936, 0.8419, 0.6592], ["N", 0.1842, 0.3283, 0.9571], ["N", 0.3968, 0.4805, 0.6929], ["Zr", 0.9288, 0.7932, 0.8762], ["O", 0.2844, 0.7391, 0.8836], ["Ga", 0.6897, 0.0222, 0.6548], ["O", 0.7043, 0.0234, 0.6934], ["Ga", 0.5066, 0.1716, 0.6599], ["O", 0.5585, 0.0052, 0.963], ["O", 0.3136, 0.1997, 0.714], ["O", 0.9822, 0.0509, 0.7438], ["O", 0.3014, 0.1913, 0.9098], ["Ga", 0.8547, 0.5875, 0.812], ["O", 0.9368, 0.307, 0.7372], ["Ga", 0.347, 0.3113, 0.941], ["N", 0.3365, 0.6693, 0.959], ["O", 0.8495, 0.1754, 0.6411], ["O", 0.6577, 0.7202, 0.6922], ["O", 0.6521, 0.134, 0.9058], ["Zr", 0.198, 0.7032, 0.6688], ["O", 0.6665, 0.3239, 0.6414], ["Ga", 0.3517, 0.7799, 0.7604], ["O", 0.1509, 0.5208, 0.693], ["Zr", 0.1248, 0.9203, 0.802], ["Zr", 0.5983, 0.2675, 0.7932], ["O", 0.0743, 0.2392, 0.6893], ["O", 0.9512, 0.6437, 0.7435], ["O", 0.8155, 0.617, 0.8494], ["Ga", 0.0429, 0.2215, 0.728], ["O", 0.1702, 0.9356, 0.7554], ["O", 0.7145, 0.0265, 0.7472], ["O", 0.0444, 0.7031, 0.8071], ["Ga", 0.4995, 0.8249, 0.9463], ["O", 0.7119, 0.5844, 0.793], ["O", 0.1616, 0.3388, 0.6412], ["Zr", 0.2275, 0.0899, 0.8682], ["O", 0.079, 0.4594, 0.9133], ["O", 0.7923, 0.3938, 0.8124], ["O", 0.65, 0.8479, 0.6403], ["Ga", 0.5831, 0.5347, 0.7059], ["O", 0.0228, 0.1692, 0.9058], ["Ga", 0.2335, 0.5063, 0.9378], ["O", 0.6648, 0.8259, 0.9617], ["O", 0.9483, 0.6209, 0.9015], ["Zr", 0.4853, 0.9829, 0.8873], ["O", 0.3886, 0.0654, 0.8657], ["Zr", 0.5841, 0.6428, 0.778], ["Zr", 0.0005, 0.5162, 0.7237], ["Ga", 0.6763, 0.8177, 0.8413], ["O", 0.2386, 0.1129, 0.8194], ["O", 0.5603, 0.0883, 0.808], ["O", 0.9993, 0.6261, 0.6877], ["O", 0.9739, 0.9937, 0.959], ["Zr", 0.4204, 0.6694, 0.8812], ["O", 0.4294, 0.9544, 0.7466], ["Ga", 0.5198, 0.9084, 0.8129], ["O", 0.8461, 0.668, 0.6429], ["O", 0.3292, 0.7871, 0.8005], ["O", 0.4149, 0.2611, 0.7787], ["O", 0.4742, 0.4962, 0.64], ["Ga", 0.3153, 0.5682, 0.7137], ["O", 0.9273, 0.234, 0.8572], ["Ga", 0.0091, 0.1739, 0.9437], ["O", 0.5037, 0.4611, 0.957], ["Zr", 0.8355, 0.9941, 0.7771], ["O", 0.5578, 0.6298, 0.8559], ["O", 0.0897, 0.895, 0.8469], ["O", 0.1342, 0.8074, 0.6415], ["Zr", 0.7696, 0.5351, 0.9258], ["O", 0.8218, 0.6676, 0.9626], ["O", 0.8571, 0.3449, 0.6904], ["Ga", 0.6281, 0.5049, 0.8596], ["O", 0.3281, 0.1555, 0.963], ["Ga", 0.8166, 0.8229, 0.9462], ["O", 0.6323, 0.4503, 0.8961], ["O", 0.5303, 0.0273, 0.6421], ["Ga", 0.3726, 0.3215, 0.7447], ["N", 0.647, 0.8427, 0.8023], ["O", 0.8541, 0.1801, 0.9596], ["O", 0.3338, 0.6785, 0.6405], ["Ga", 0.2245, 0.4681, 0.7755], ["O", 0.667, 0.2708, 0.7542], ["N", 0.3505, 0.1823, 0.6478], ["Zr", 0.3308, 0.0189, 0.7209], ["O", 0.8343, 0.8877, 0.8607], ["O", 0.2377, 0.2876, 0.8559], ["Ga", 0.0935, 0.5975, 0.887], ["Ga", 0.159, 0.6261, 0.8181], ["O", 0.5336, 0.4955, 0.7438], ["O", 0.3734, 0.9484, 0.9221], ["Ga", 0.6917, 0.1709, 0.943], ["Zr", 0.2754, 0.2927, 0.6704], ["O", 0.7504, 0.7947, 0.7468], ["O", 0.0023, 0.4828, 0.6422], ["N", 0.0839, 0.4693, 0.794], ["N", 0.0983, 0.5138, 0.8517], ["O", 0.4292, 0.746, 0.6948], ["Zr", 0.8204, 0.4891, 0.6648], ["O", 0.5376, 0.8233, 0.9079], ["O", 0.5349, 0.3636, 0.8325], ["O", 0.9477, 0.8919, 0.7894], ["O", 0.6922, 0.4678, 0.6953], ["O", 0.4823, 0.7258, 0.7501], ["Zr", 0.9349, 0.3293, 0.8209], ["Zr", 0.0968, 0.3278, 0.8796], ["Zr", 0.7204, 0.1888, 0.7222], ["O", 0.2592, 0.8667, 0.6943], ["O", 0.2192, 0.607, 0.744], ["O", 0.3247, 0.4945, 0.9034], ["N", 0.3854, 0.5022, 0.7953], ["Zr", 0.3524, 0.3279, 0.8176], ["Ga", 0.0023, 0.3261, 0.6632], ["O", 0.9947, 0.8687, 0.698], ["Zr", 0.9648, 0.8359, 0.7384], ["O", 0.9997, 0.9888, 0.6416]]}, "structure_after_r2scan": {"lattice_angstrom": [[9.567, 5.524, 0.0], [-9.567, 5.524, 0.0], [0.0, 0.0, 46.596]], "sites_fractional": [["Ga", 0.9991, 0.4985, 0.6025], ["Ga", 0.1627, 0.8325, 0.6024], ["Ga", 0.0033, 0.0028, 0.6038], ["Ga", 0.1679, 0.3351, 0.602], ["Ga", 0.3291, 0.6674, 0.6], ["Ga", 0.3317, 0.1694, 0.6062], ["Ga", 0.5013, 0.5017, 0.6002], ["Ga", 0.6663, 0.8362, 0.6013], ["Ga", 0.4996, 0.0025, 0.6021], ["Ga", 0.664, 0.3317, 0.6014], ["Ga", 0.8344, 0.6707, 0.6022], ["Ga", 0.8376, 0.1715, 0.6018], ["N", 0.1621, 0.6662, 0.588], ["N", 0.3316, 0.0015, 0.59], ["N", 0.1687, 0.1689, 0.589], ["N", 0.3324, 0.5015, 0.5877], ["N", 0.4981, 0.8356, 0.588], ["N", 0.4983, 0.3325, 0.5884], ["N", 0.6699, 0.6718, 0.5879], ["N", 0.8354, 0.0026, 0.5891], ["N", 0.6684, 0.1674, 0.5881], ["N", 0.8323, 0.5008, 0.5892], ["N", 0.9996, 0.8354, 0.5881], ["N", 0.0018, 0.3353, 0.588], ["Ga", 0.1655, 0.6667, 0.5463], ["Ga", 0.3329, 0.0008, 0.5474], ["Ga", 0.1675, 0.1667, 0.5472], ["Ga", 0.3327, 0.4997, 0.5462], ["Ga", 0.4999, 0.8341, 0.5462], ["Ga", 0.499, 0.3322, 0.5467], ["Ga", 0.6677, 0.6677, 0.5463], ["Ga", 0.8344, 0.0005, 0.5469], ["Ga", 0.6671, 0.1667, 0.5464], ["Ga", 0.8333, 0.5003, 0.5469], ["Ga", 0.9999, 0.8339, 0.5467], ["Ga", 0.0005, 0.3337, 0.5464], ["N", 0.0, 0.5, 0.5327], ["N", 0.1667, 0.8333, 0.5327], ["N", 0.0, 0.0, 0.5327], ["N", 0.1667, 0.3333, 0.5327], ["N", 0.3333, 0.6667, 0.5327], ["N", 0.3333, 0.1667, 0.5327], ["N", 0.5, 0.5, 0.5327], ["N", 0.6667, 0.8333, 0.5327], ["N", 0.5, 0.0, 0.5327], ["N", 0.6667, 0.3333, 0.5327], ["N", 0.8333, 0.6667, 0.5327], ["N", 0.8333, 0.1667, 0.5327], ["Ga", 0.0, 0.5, 0.4907], ["Ga", 0.1667, 0.8333, 0.4907], ["Ga", 0.0, 0.0, 0.4907], ["Ga", 0.1667, 0.3333, 0.4907], ["Ga", 0.3333, 0.6667, 0.4907], ["Ga", 0.3333, 0.1667, 0.4907], ["Ga", 0.5, 0.5, 0.4907], ["Ga", 0.6667, 0.8333, 0.4907], ["Ga", 0.5, 0.0, 0.4907], ["Ga", 0.6667, 0.3333, 0.4907], ["Ga", 0.8333, 0.6667, 0.4907], ["Ga", 0.8333, 0.1667, 0.4907], ["N", 0.1667, 0.6667, 0.4769], ["N", 0.3333, 1.0, 0.4769], ["N", 0.1667, 0.1667, 0.4769], ["N", 0.3333, 0.5, 0.4769], ["N", 0.5, 0.8333, 0.4769], ["N", 0.5, 0.3333, 0.4769], ["N", 0.6667, 0.6667, 0.4769], ["N", 0.8333, 1.0, 0.4769], ["N", 0.6667, 0.1667, 0.4769], ["N", 0.8333, 0.5, 0.4769], ["N", 0.0, 0.8333, 0.4769], ["N", 1.0, 0.3333, 0.4769], ["Ga", 0.1667, 0.6667, 0.4349], ["Ga", 0.3333, 1.0, 0.4349], ["Ga", 0.1667, 0.1667, 0.4349], ["Ga", 0.3333, 0.5, 0.4349], ["Ga", 0.5, 0.8333, 0.4349], ["Ga", 0.5, 0.3333, 0.4349], ["Ga", 0.6667, 0.6667, 0.4349], ["Ga", 0.8333, 1.0, 0.4349], ["Ga", 0.6667, 0.1667, 0.4349], ["Ga", 0.8333, 0.5, 0.4349], ["Ga", 0.0, 0.8333, 0.4349], ["Ga", 1.0, 0.3333, 0.4349], ["N", 0.0, 0.5, 0.4212], ["N", 0.1667, 0.8333, 0.4212], ["N", 0.0, 0.0, 0.4212], ["N", 0.1667, 0.3333, 0.4212], ["N", 0.3333, 0.6667, 0.4212], ["N", 0.3333, 0.1667, 0.4212], ["N", 0.5, 0.5, 0.4212], ["N", 0.6667, 0.8333, 0.4212], ["N", 0.5, 0.0, 0.4212], ["N", 0.6667, 0.3333, 0.4212], ["N", 0.8333, 0.6667, 0.4212], ["N", 0.8333, 0.1667, 0.4212], ["Ga", 0.0, 0.5, 0.3792], ["Ga", 0.1667, 0.8333, 0.3792], ["Ga", 0.0, 0.0, 0.3792], ["Ga", 0.1667, 0.3333, 0.3792], ["Ga", 0.3333, 0.6667, 0.3792], ["Ga", 0.3333, 0.1667, 0.3792], ["Ga", 0.5, 0.5, 0.3792], ["Ga", 0.6667, 0.8333, 0.3792], ["Ga", 0.5, 0.0, 0.3792], ["Ga", 0.6667, 0.3333, 0.3792], ["Ga", 0.8333, 0.6667, 0.3792], ["Ga", 0.8333, 0.1667, 0.3792], ["N", 0.1667, 0.6667, 0.3655], ["N", 0.3333, 1.0, 0.3655], ["N", 0.1667, 0.1667, 0.3655], ["N", 0.3333, 0.5, 0.3655], ["N", 0.5, 0.8333, 0.3655], ["N", 0.5, 0.3333, 0.3655], ["N", 0.6667, 0.6667, 0.3655], ["N", 0.8333, 1.0, 0.3655], ["N", 0.6667, 0.1667, 0.3655], ["N", 0.8333, 0.5, 0.3655], ["N", 0.0, 0.8333, 0.3655], ["N", 1.0, 0.3333, 0.3655], ["H", 0.3333, 1.0, 0.3436], ["H", 0.1667, 0.1667, 0.3436], ["H", 0.3333, 0.5, 0.3436], ["H", 0.5, 0.8333, 0.3436], ["H", 0.6667, 0.6667, 0.3436], ["H", 0.6667, 0.1667, 0.3436], ["H", 0.8333, 0.5, 0.3436], ["H", 0.0, 0.8333, 0.3436], ["H", 1.0, 0.3333, 0.3436], ["Ga", 0.0009, 0.4988, 0.0069], ["Ga", 0.1641, 0.8319, 0.0001], ["Ga", 0.999, 0.9973, 0.0001], ["Ga", 0.1743, 0.3336, 0.9982], ["Ga", 0.333, 0.6625, 0.9986], ["Ga", 0.3341, 0.1633, 0.0014], ["Ga", 0.5008, 0.4954, 0.9956], ["Ga", 0.6638, 0.8305, 0.0014], ["Ga", 0.5037, 0.9995, 0.0009], ["Ga", 0.6685, 0.3336, 0.997], ["Ga", 0.8331, 0.6673, 0.0014], ["Ga", 0.8331, 0.1649, 0.9998], ["N", 0.1671, 0.6662, 0.0141], ["N", 0.3354, 0.9966, 0.0139], ["N", 0.1648, 0.1638, 0.0138], ["N", 0.3373, 0.4977, 0.0131], ["N", 0.4978, 0.8305, 0.0143], ["N", 0.5041, 0.3323, 0.0128], ["N", 0.6623, 0.6615, 0.0136], ["N", 0.8328, 0.9994, 0.0139], ["N", 0.6703, 0.1706, 0.0133], ["N", 0.8327, 0.4984, 0.0133], ["N", 0.9977, 0.8331, 0.0148], ["N", 0.0035, 0.3318, 0.0132], ["Ga", 0.1689, 0.6686, 0.0562], ["Ga", 0.334, 0.9998, 0.0557], ["Ga", 0.1661, 0.1663, 0.0555], ["Ga", 0.3348, 0.4997, 0.0547], ["Ga", 0.4995, 0.8328, 0.0557], ["Ga", 0.5011, 0.3343, 0.0548], ["Ga", 0.6644, 0.665, 0.0553], ["Ga", 0.8334, 0.9997, 0.0557], ["Ga", 0.667, 0.1678, 0.0553], ["Ga", 0.8311, 0.4994, 0.0562], ["Ga", 0.9997, 0.8339, 0.056], ["Ga", 0.0011, 0.3314, 0.056], ["N", 0.0, 0.5, 0.0695], ["N", 0.1667, 0.8333, 0.0695], ["N", 0.0, 0.0, 0.0695], ["N", 0.1667, 0.3333, 0.0695], ["N", 0.3333, 0.6667, 0.0695], ["N", 0.3333, 0.1667, 0.0695], ["N", 0.5, 0.5, 0.0695], ["N", 0.6667, 0.8333, 0.0695], ["N", 0.5, 0.0, 0.0695], ["N", 0.6667, 0.3333, 0.0695], ["N", 0.8333, 0.6667, 0.0695], ["N", 0.8333, 0.1667, 0.0695], ["Ga", 0.0, 0.5, 0.1115], ["Ga", 0.1667, 0.8333, 0.1115], ["Ga", 0.0, 0.0, 0.1115], ["Ga", 0.1667, 0.3333, 0.1115], ["Ga", 0.3333, 0.6667, 0.1115], ["Ga", 0.3333, 0.1667, 0.1115], ["Ga", 0.5, 0.5, 0.1115], ["Ga", 0.6667, 0.8333, 0.1115], ["Ga", 0.5, 0.0, 0.1115], ["Ga", 0.6667, 0.3333, 0.1115], ["Ga", 0.8333, 0.6667, 0.1115], ["Ga", 0.8333, 0.1667, 0.1115], ["N", 0.1667, 0.6667, 0.1252], ["N", 0.3333, 1.0, 0.1252], ["N", 0.1667, 0.1667, 0.1252], ["N", 0.3333, 0.5, 0.1252], ["N", 0.5, 0.8333, 0.1252], ["N", 0.5, 0.3333, 0.1252], ["N", 0.6667, 0.6667, 0.1252], ["N", 0.8333, 1.0, 0.1252], ["N", 0.6667, 0.1667, 0.1252], ["N", 0.8333, 0.5, 0.1252], ["N", 0.0, 0.8333, 0.1252], ["N", 1.0, 0.3333, 0.1252], ["Ga", 0.1667, 0.6667, 0.1672], ["Ga", 0.3333, 1.0, 0.1672], ["Ga", 0.1667, 0.1667, 0.1672], ["Ga", 0.3333, 0.5, 0.1672], ["Ga", 0.5, 0.8333, 0.1672], ["Ga", 0.5, 0.3333, 0.1672], ["Ga", 0.6667, 0.6667, 0.1672], ["Ga", 0.8333, 1.0, 0.1672], ["Ga", 0.6667, 0.1667, 0.1672], ["Ga", 0.8333, 0.5, 0.1672], ["Ga", 0.0, 0.8333, 0.1672], ["Ga", 1.0, 0.3333, 0.1672], ["N", 0.0, 0.5, 0.181], ["N", 0.1667, 0.8333, 0.181], ["N", 0.0, 0.0, 0.181], ["N", 0.1667, 0.3333, 0.181], ["N", 0.3333, 0.6667, 0.181], ["N", 0.3333, 0.1667, 0.181], ["N", 0.5, 0.5, 0.181], ["N", 0.6667, 0.8333, 0.181], ["N", 0.5, 0.0, 0.181], ["N", 0.6667, 0.3333, 0.181], ["N", 0.8333, 0.6667, 0.181], ["N", 0.8333, 0.1667, 0.181], ["Ga", 0.0, 0.5, 0.223], ["Ga", 0.1667, 0.8333, 0.223], ["Ga", 0.0, 0.0, 0.223], ["Ga", 0.1667, 0.3333, 0.223], ["Ga", 0.3333, 0.6667, 0.223], ["Ga", 0.3333, 0.1667, 0.223], ["Ga", 0.5, 0.5, 0.223], ["Ga", 0.6667, 0.8333, 0.223], ["Ga", 0.5, 0.0, 0.223], ["Ga", 0.6667, 0.3333, 0.223], ["Ga", 0.8333, 0.6667, 0.223], ["Ga", 0.8333, 0.1667, 0.223], ["N", 0.1667, 0.6667, 0.2367], ["N", 0.3333, 1.0, 0.2367], ["N", 0.1667, 0.1667, 0.2367], ["N", 0.3333, 0.5, 0.2367], ["N", 0.5, 0.8333, 0.2367], ["N", 0.5, 0.3333, 0.2367], ["N", 0.6667, 0.6667, 0.2367], ["N", 0.8333, 1.0, 0.2367], ["N", 0.6667, 0.1667, 0.2367], ["N", 0.8333, 0.5, 0.2367], ["N", 0.0, 0.8333, 0.2367], ["N", 1.0, 0.3333, 0.2367], ["H", 0.3333, 1.0, 0.2586], ["H", 0.1667, 0.1667, 0.2586], ["H", 0.3333, 0.5, 0.2586], ["H", 0.5, 0.8333, 0.2586], ["H", 0.6667, 0.6667, 0.2586], ["H", 0.6667, 0.1667, 0.2586], ["H", 0.8333, 0.5, 0.2586], ["H", 0.0, 0.8333, 0.2586], ["H", 1.0, 0.3333, 0.2586], ["Zr", 0.481, 0.6631, 0.6608], ["O", 0.1975, 0.3496, 0.7432], ["O", 0.7719, 0.7277, 0.9124], ["O", 0.8873, 0.1508, 0.8001], ["Zr", 0.59, 0.8437, 0.7229], ["O", 0.5135, 0.1451, 0.6993], ["O", 0.5074, 0.8643, 0.852], ["O", 0.7021, 0.341, 0.9566], ["O", 0.0779, 0.9317, 0.9002], ["O", 0.1358, 0.8416, 0.9628], ["Zr", 0.2151, 0.989, 0.9339], ["Ga", 0.9956, 0.8406, 0.6599], ["N", 0.1784, 0.3291, 0.9571], ["N", 0.3714, 0.4614, 0.6897], ["Zr", 0.9067, 0.7847, 0.8759], ["O", 0.2624, 0.7368, 0.8857], ["Ga", 0.6823, 0.0233, 0.6559], ["O", 0.6717, 0.0137, 0.6946], ["Ga", 0.4993, 0.1743, 0.6602], ["O", 0.5522, 0.005, 0.9625], ["O", 0.2862, 0.185, 0.7147], ["O", 0.967, 0.0438, 0.7454], ["O", 0.2825, 0.1873, 0.9096], ["Ga", 0.8286, 0.5747, 0.8124], ["O", 0.9153, 0.296, 0.7379], ["Ga", 0.3401, 0.3118, 0.9401], ["N", 0.3332, 0.6681, 0.9589], ["O", 0.8441, 0.1759, 0.6423], ["O", 0.6207, 0.7185, 0.6951], ["O", 0.6428, 0.1366, 0.9053], ["Zr", 0.1905, 0.6973, 0.6708], ["O", 0.6609, 0.3257, 0.6415], ["Ga", 0.319, 0.76, 0.7594], ["O", 0.1175, 0.4902, 0.6912], ["Zr", 0.1037, 0.9058, 0.8022], ["Zr", 0.5752, 0.2603, 0.7938], ["O", 0.0432, 0.2169, 0.6895], ["O", 0.9221, 0.6341, 0.7437], ["O", 0.7872, 0.6086, 0.8493], ["Ga", 0.0161, 0.2085, 0.7282], ["O", 0.1552, 0.9193, 0.7556], ["O", 0.6985, 0.0212, 0.7485], ["O", 0.0185, 0.6888, 0.808], ["Ga", 0.4949, 0.8245, 0.946], ["O", 0.6831, 0.5622, 0.7925], ["O", 0.1571, 0.3314, 0.6417], ["Zr", 0.2058, 0.0807, 0.8681], ["O", 0.0634, 0.4565, 0.9146], ["O", 0.7695, 0.3817, 0.8135], ["O", 0.6417, 0.85, 0.641], ["Ga", 0.5549, 0.5279, 0.7051], ["O", 0.0048, 0.1631, 0.9061], ["Ga", 0.2223, 0.5059, 0.9378], ["O", 0.6616, 0.8283, 0.9614], ["O", 0.9218, 0.6084, 0.9012], ["Zr", 0.472, 0.9851, 0.8874], ["O", 0.3698, 0.0607, 0.8653], ["Zr", 0.56, 0.6285, 0.7778], ["Zr", 0.9731, 0.5056, 0.7245], ["Ga", 0.6509, 0.8091, 0.8415], ["O", 0.2107, 0.0995, 0.8196], ["O", 0.5328, 0.0771, 0.8068], ["O", 0.9927, 0.6255, 0.6887], ["O", 0.972, 0.9942, 0.9589], ["Zr", 0.3981, 0.6685, 0.8814], ["O", 0.4222, 0.9272, 0.7416], ["Ga", 0.4939, 0.8977, 0.8121], ["O", 0.8487, 0.673, 0.6424], ["O", 0.3024, 0.7778, 0.7993], ["O", 0.3885, 0.2464, 0.7787], ["O", 0.5107, 0.5362, 0.6382], ["Ga", 0.2794, 0.5348, 0.7124], ["O", 0.9084, 0.229, 0.8584], ["Ga", 0.0032, 0.1744, 0.9439], ["O", 0.5014, 0.4604, 0.9563], ["Zr", 0.813, 0.9814, 0.7779], ["O", 0.5306, 0.6225, 0.8559], ["O", 0.0695, 0.883, 0.8474], ["O", 0.1339, 0.8029, 0.6417], ["Zr", 0.7447, 0.5278, 0.9262], ["O", 0.8167, 0.6683, 0.9624], ["O", 0.8252, 0.3479, 0.694], ["Ga", 0.6002, 0.4973, 0.8598], ["O", 0.3193, 0.1558, 0.9626], ["Ga", 0.813, 0.8234, 0.9459], ["O", 0.6069, 0.446, 0.8966], ["O", 0.5255, 0.0314, 0.6422], ["Ga", 0.3489, 0.3109, 0.7452], ["N", 0.6204, 0.8294, 0.8022], ["O", 0.8471, 0.1794, 0.9596], ["O", 0.3195, 0.6744, 0.6399], ["Ga", 0.2003, 0.4578, 0.775], ["O", 0.6406, 0.2607, 0.7547], ["N", 0.3462, 0.187, 0.647], ["Zr", 0.3159, 0.01, 0.722], ["O", 0.8118, 0.8782, 0.86], ["O", 0.2123, 0.2767, 0.8562], ["Ga", 0.0737, 0.592, 0.8879], ["Ga", 0.1351, 0.6139, 0.8184], ["O", 0.5088, 0.4829, 0.7429], ["O", 0.3634, 0.9568, 0.9223], ["Ga", 0.6848, 0.1702, 0.9425], ["Zr", 0.2429, 0.2568, 0.6728], ["O", 0.7234, 0.7879, 0.7479], ["O", 0.9908, 0.4784, 0.6424], ["N", 0.0606, 0.4575, 0.794], ["N", 0.0857, 0.5087, 0.8528], ["O", 0.3786, 0.7207, 0.6949], ["Zr", 0.8099, 0.4918, 0.6654], ["O", 0.5229, 0.8249, 0.9074], ["O", 0.5072, 0.3538, 0.8332], ["O", 0.927, 0.877, 0.7889], ["O", 0.6807, 0.4864, 0.6932], ["O", 0.4463, 0.6983, 0.7507], ["Zr", 0.9123, 0.3172, 0.8215], ["Zr", 0.0787, 0.3237, 0.8802], ["Zr", 0.6993, 0.1832, 0.7228], ["O", 0.2417, 0.8733, 0.6932], ["O", 0.1847, 0.5925, 0.7423], ["O", 0.3103, 0.4926, 0.9034], ["N", 0.3589, 0.4847, 0.7944], ["Zr", 0.3248, 0.3142, 0.8179], ["Ga", 0.0057, 0.3309, 0.6631], ["O", 0.9748, 0.8607, 0.6985], ["Zr", 0.9416, 0.8269, 0.7387], ["O", 0.0212, 0.9984, 0.6426]]}, "definitions": "The barrier for holes is the channel's valence edge less the insulator's, and that for electrons is the insulator's conduction edge less the channel's. By our own rule, the glass's valence edge passes over one filled level for every 20 anions, which in oxides usually puts it 0.2 to 0.7 eV under the highest, and with nitrogen can put it further. Its conduction edge passes over up to as many empty levels that are spread over fewer than ten atoms.", "run_times": ["r²SCAN and HSE06 on the channel's crystal (4 atoms): 11 s on 16 vCPUs (Intel Xeon).", "melt, quench and vibrations of the glass with PET-MAD, 6 runs (112 atoms): 2,279 to 2,436 s each on 4 vCPUs (AMD EPYC).", "r²SCAN relaxation of the glass in the DFT code, 6 runs (112 atoms): 218 to 1,374 s each on 16 vCPUs (AMD EPYC, Intel Xeon).", "levels of the glass in the DFT code, once with HSE06 and twice with dielectric-dependent PBE0, 6 runs (112 atoms): 276 to 1,089 s each on 16 vCPUs (AMD EPYC, Intel Xeon).", "melt and quench of the insulator on the channel with PET-MAD, 10 runs (294 atoms): 595 to 1,706 s each on 16 vCPUs (AMD EPYC, Intel Xeon).", "r²SCAN relaxation of the stack in the DFT code, 10 runs (384 atoms): 383 to 721 s each on 16 vCPUs (AMD EPYC, Intel Xeon)."]}